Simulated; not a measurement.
{"title": "NH₃(g) + CH₃* → NH₂* + CH₄(g), at a surface Ga atom on GaN(10-10), with one Al atom in the nearest like top site that isn't bonded to the site", "sort": "exchange with a surface group", "process": "epitaxy on GaN from the vapour, or its doping, pretreatment or contamination", "equation": "NH₃(g) + CH₃* → NH₂* + CH₄(g)", "surface": "GaN(10-10), with one Al atom in the nearest like top site that isn't bonded to the site: the unreconstructed m-plane. It is clean but for the reacting site. The site is two bonded surface atoms (Ga and N), of which the first bears CH₃ and the second H. The step takes place at the first of those two atoms. In the equation, * marks a group on the surface.", "molecules": ["ammonia"], "series": [{"series": "exchange with a surface group, as a guest atom changes (reaction: NH₃(g) + CH₃* → NH₂* + CH₄(g); crystal: GaN; face: (10-10); cover of the other sites: none; other atom's group: H; at a surface Ga atom)", "what_changes": "a guest atom", "here": "with one Al atom in the nearest like top site that isn't bonded to the site"}], "method": {"slab": "The slab has 6 atomic layers, and was built at the bulk's r²SCAN+rVV10 lattice constants. Its lowest two layers are held, as is the underside's ending of H. The top's reconstruction and cover were chosen, and weren't tested against others. For this record DFT relaxed all but the 48 held atoms of the slab's 117 (AlGa₄₇CH₂₀N₄₈), in a periodic cell of 12.71 by 10.35 Å at 90° (1.32 nm²) that is 25 Å high.", "dft": "Plane-wave PAW DFT in our DFT code, with a cutoff of 510 eV (around which the plane waves fade out), a 2×2 mesh of k-points shifted from Γ by 0.5 and 0.5 of a step, Gaussian smearing of 0.02 eV and a dipole correction. Each gas is one molecule in a box, at the same cutoff. Structures were converged on r²SCAN+rVV10's own forces, to 0.03 eV/Å unless a doubt says otherwise, by our optimiser, in which a learned potential only chooses the next point. Each energy is then a single point with a search for lower electronic states, magnetic ones included. The values in HSE06-D3(BJ), rev-vdW-DF2, RPBE and ωB97M-V are such single points on r²SCAN+rVV10's structures, and not those methods' own minima or saddles. RPBE has no dispersion term, so can put a state that dispersion binds, as it does a large adsorbed molecule, far too high.", "search": "Paths were searched with the potential PET-MAD (PET-MAD-S 1.6, learned from r²SCAN without spin), with D3(BJ) added. From 1 choice of reacting atoms it relaxed 106 poses with the bonds half made, tried to climb from 12 of them to saddles, and drove the bonds from 10 other starts, and found 13 paths, repeats included. 3 of the lowest paths were then tried in DFT. The record gives one that runs downhill from the gas if there is one, and otherwise the lowest, preferring those without side reactions. Each saddle has a negative curvature in DFT, and was followed down on both sides. A lower path, or another reaction altogether, may exist. Any barrier between the gas and the path's start wasn't searched for in DFT.", "zero_point_terms": "They are harmonic, from the vibrations of 13 atoms at and around the reacting bonds, with all the others held. Each is for r²SCAN+rVV10's own states, and needn't suit a method whose value is between others.", "warnings": "The optimiser's points go through the program's interface for dynamics, which can warn of a trajectory's energy whenever the search jumps to an unrelated structure. A real change of electronic state at a given structure shows against its single point, and is then listed as a doubt."}, "known_errors": ["This sort of step hasn't been checked against measurements. Where 17 of our saddles' energies from the gas were set against experiments, mostly for small molecules on silicon and metals, r²SCAN+rVV10 was off by 0.38 eV on average (70% of their mean size), and too low in 16. On the same structures the error was 0.30 eV (55%) in rev-vdW-DF2, 0.28 eV (51%) in RPBE.", "In 94 random steps of this kind, a second search with two to four times the tries found a path more than 0.1 eV lower, or one with no barrier, in 6, where barriers averaged 1.0 eV. Six slower ones hadn't ended, and neither search can find a mechanism that wasn't among its routes.", "On our structures, mostly of non-metals, VASP's single points repeated 133 of r²SCAN+rVV10's barriers to 0.008 eV on average (1% of their mean size), and 159 reaction energies to 0.012 eV (1%). A finer k-mesh moved such values by under 0.01 eV on average (under 1%), and by 0.17 eV at most.", "Energies are electronic ones, extrapolated to no smearing, with no zero-point, thermal or entropy terms and no spin–orbit coupling. They hold for this slab and coverage, and the slab's size wasn't varied for this case."], "doubts": ["Some of these results are doubtful; see the notes after them."], "reacting_bonds": {"site_and_mechanism": "the molecule's H atom bonds to the surface group's C atom, and the rest of the molecule stays on the surface", "bonds_to_form": ["H119–C114"], "bonds_to_break": ["N118–H119", "Ga2–C114"], "pairs_that_the_search_drew_together": ["N118–Ga2"]}, "outcome": "One saddle was found on the path.", "values": [{"quantity": "barrier", "definition": "The energy of the saddle less that of the path's start.", "eV": {"r²SCAN+rVV10": 1.55, "HSE06-D3(BJ)": 1.63, "rev-vdW-DF2": 1.51, "RPBE": 1.52, "ωB97M-V": 1.72}, "agreement": "The slab's 4 methods with dispersion span 0.21 eV, or 14% of r²SCAN+rVV10's value.", "zero_point_term_to_add_eV": {"r²SCAN+rVV10": -0.16}}, {"quantity": "saddle's energy from the gas", "definition": "The energy of the saddle less that of the reactants apart. It's negative where the saddle lies below the gas's level.", "eV": {"r²SCAN+rVV10": -0.49, "HSE06-D3(BJ)": -0.39, "rev-vdW-DF2": -0.37, "RPBE": 0.16, "ωB97M-V": -0.26}, "agreement": "The slab's 4 methods with dispersion agree on the sign, and span 0.23 eV, or 47% of r²SCAN+rVV10's value. RPBE, without dispersion, has the opposite sign to r²SCAN+rVV10.", "zero_point_term_to_add_eV": {"r²SCAN+rVV10": -0.02}}, {"quantity": "reverse barrier", "definition": "The energy of the saddle less that of the path's end.", "eV": {"r²SCAN+rVV10": 0.22, "HSE06-D3(BJ)": 0.24, "rev-vdW-DF2": 0.23, "RPBE": 0.34, "ωB97M-V": 0.38}, "agreement": "The slab's 4 methods with dispersion span 0.16 eV, or 73% of r²SCAN+rVV10's value.", "zero_point_term_to_add_eV": {"r²SCAN+rVV10": -0.06}}, {"quantity": "adsorption energy", "definition": "The energy of the path's start less that of the reactants apart. It's negative where the gas binds, before it reacts. Only places near the reacting sites were searched.", "eV": {"r²SCAN+rVV10": -2.04, "HSE06-D3(BJ)": -2.02, "rev-vdW-DF2": -1.88, "RPBE": -1.36, "ωB97M-V": -1.98}, "agreement": "The slab's 4 methods with dispersion agree on the sign, and span 0.16 eV, or 8% of r²SCAN+rVV10's value. RPBE, without dispersion, has the same sign as r²SCAN+rVV10.", "zero_point_term_to_add_eV": {"r²SCAN+rVV10": 0.13}}, {"quantity": "reaction energy", "definition": "The energy of the products apart less that of the reactants apart. It's negative where the step releases energy. The surface after was relaxed from this path's end, and may not be in its lowest form.", "eV": {"r²SCAN+rVV10": -0.82, "HSE06-D3(BJ)": -0.69, "rev-vdW-DF2": -0.82, "RPBE": -0.76, "ωB97M-V": -0.72}, "agreement": "The slab's 4 methods with dispersion agree on the sign, and span 0.13 eV, or 16% of r²SCAN+rVV10's value. RPBE, without dispersion, has the same sign as r²SCAN+rVV10.", "zero_point_term_to_add_eV": {"r²SCAN+rVV10": 0.04}}, {"quantity": "reaction energy before anything leaves", "definition": "The energy of the path's end less that of the reactants apart.", "eV": {"r²SCAN+rVV10": -0.71, "HSE06-D3(BJ)": -0.63, "rev-vdW-DF2": -0.6, "RPBE": -0.17, "ωB97M-V": -0.64}, "agreement": "The slab's 4 methods with dispersion agree on the sign, and span 0.11 eV, or 15% of r²SCAN+rVV10's value. RPBE, without dispersion, has the same sign as r²SCAN+rVV10.", "zero_point_term_to_add_eV": {"r²SCAN+rVV10": 0.04}}, {"quantity": "desorption energy of what leaves", "definition": "The energy of the products apart less that of the path's end. It includes the surface's relaxation afterwards, and no barrier to it was searched for.", "eV": {"r²SCAN+rVV10": -0.11, "HSE06-D3(BJ)": -0.07, "rev-vdW-DF2": -0.22, "RPBE": -0.59, "ωB97M-V": -0.08}, "agreement": "The slab's 4 methods with dispersion agree on the sign, and span 0.15 eV, or 136% of r²SCAN+rVV10's value. RPBE, without dispersion, has the same sign as r²SCAN+rVV10.", "zero_point_term_to_add_eV": {"r²SCAN+rVV10": 0.0}}], "rate_constants": {"about": "log₁₀ of rates in s⁻¹ over one saddle at one site, by harmonic transition-state theory. Each takes its method's energies, and r²SCAN+rVV10's quantum vibrations of the atoms that the zero-point terms cover, with those under 50 cm⁻¹ raised to that. The spread is that of the methods with dispersion. It isn't the whole error, since tunnelling, other paths, anharmonic motion and the other atoms' entropy are left out. None is given where a barrier is too low for the theory, or from a molecule that the method binds by under 3kT. They haven't been checked against measurements, and aren't rates of growth or etching.", "tables": [{"of": "From the gas over the saddle. It's for a free site and an ideal gas at 1 Torr, and holds while adsorbed molecules mostly desorb again. None is given where they would mostly fill the site.", "rates": [{"celsius": 700, "log10_per_second": {"r²SCAN+rVV10": 4.6, "HSE06-D3(BJ)": 4.1, "rev-vdW-DF2": 4.0, "RPBE": 1.2, "ωB97M-V": 3.4}, "spread_in_decades": 1.2}, {"celsius": 900, "log10_per_second": {"r²SCAN+rVV10": 4.2, "HSE06-D3(BJ)": 3.8, "rev-vdW-DF2": 3.7, "RPBE": 1.4, "ωB97M-V": 3.2}, "spread_in_decades": 1.0}, {"celsius": 1100, "log10_per_second": {"r²SCAN+rVV10": 4.0, "HSE06-D3(BJ)": 3.6, "rev-vdW-DF2": 3.5, "RPBE": 1.6, "ωB97M-V": 3.1}, "spread_in_decades": 0.9}]}, {"of": "From the path's start over the saddle. The molecule can desorb instead, so this doesn't rank gases by how readily they react.", "rates": [{"celsius": 700, "log10_per_second": {"r²SCAN+rVV10": 6.0, "HSE06-D3(BJ)": 5.6, "rev-vdW-DF2": 6.2, "RPBE": 6.1, "ωB97M-V": 5.1}, "spread_in_decades": 1.1}, {"celsius": 900, "log10_per_second": {"r²SCAN+rVV10": 7.3, "HSE06-D3(BJ)": 6.9, "rev-vdW-DF2": 7.4, "RPBE": 7.4, "ωB97M-V": 6.5}, "spread_in_decades": 0.9}, {"celsius": 1100, "log10_per_second": {"r²SCAN+rVV10": 8.2, "HSE06-D3(BJ)": 7.9, "rev-vdW-DF2": 8.3, "RPBE": 8.3, "ωB97M-V": 7.6}, "spread_in_decades": 0.7}]}]}, "states": {"about": "All of these are r²SCAN+rVV10's, unless a key names another method. An atom's number is its place in the cell, and a bonded neighbour is any atom within about 1.3 times the sum of the covalent radii, which at a saddle can be a mere contact. Energies count from the surface before the step, with any arriving gas far away. An imaginary wavenumber is from DFT's curvature along a direction that the optimiser's model gave, so its size is a lower limit. Stiff vibrations are the harmonic ones above 1300 cm⁻¹, of the atoms around the reacting bonds alone. A slab's gap and edges are those of the whole thin slab at its k-points, surface states and underside included, so they aren't the material's own. Those points omit Γ, so they can overstate even the slab's gap, and serve only to compare states. Where a molecule has no bound empty level, its LUMO is a state of its box. The dipole is the whole cell's, and is positive where its positive end is on top.", "in_order": [{"state": "the surface before the step", "is": "a minimum", "lengths_Å": {"Ga2–C114": 1.96}, "stiff_vibrations_per_cm": [1453, 1460, 3013, 3084, 3127, 3447], "bonded_neighbours_Å": {"Ga2": "C114 1.96, N23 1.98, N22 1.98, N6 1.99", "C114": "H115 1.09, H117 1.09, H116 1.09, Ga2 1.96"}, "bader_charges_e": {"Ga2": 1.57, "C114": -0.42}, "gap_eV": {"r²SCAN+rVV10": 2.71, "HSE06-D3(BJ)": 3.53}, "band_edges_from_the_vacuum_eV": {"r²SCAN+rVV10": {"highest_filled": -5.77, "lowest_empty": -3.05}, "HSE06-D3(BJ)": {"highest_filled": -6.2, "lowest_empty": -2.67}}, "dipole_e_Å": 0.25}, {"state": "the arriving gas", "is": "a molecule of NH₃", "lengths_Å": {"N118–H119": 1.01}, "stiff_vibrations_per_cm": [1670, 1671, 3473, 3592, 3595], "bonded_neighbours_Å": {"N118": "H119 1.01, H120 1.01, H121 1.01", "H119": "N118 1.01"}, "bader_charges_e": {"N118": -1.05, "H119": 0.35}, "homo_lumo_gap_eV": {"r²SCAN+rVV10": 6.23, "HSE06-D3(BJ)": 6.76}}, {"state": "the path's start", "is": "a minimum", "energy_eV": -2.04, "lengths_Å": {"H119–C114": 2.45, "N118–H119": 1.02, "Ga2–C114": 1.97, "N118–Ga2": 3.63}, "bonded_neighbours_Å": {"Ga2": "N22 1.97, N23 1.97, N6 1.98, C114 1.97", "C114": "H117 1.09, H115 1.09, H116 1.10, Ga2 1.97", "N118": "H121 1.02, H119 1.02, H120 1.05, Al1 1.98", "H119": "N118 1.02"}, "bader_charges_e": {"Ga2": 1.57, "C114": -0.42, "N118": -1.33, "H119": 0.42, "sum over the atoms from the gas": -0.03}, "gap_eV": {"r²SCAN+rVV10": 2.63, "HSE06-D3(BJ)": 3.46}, "dipole_e_Å": 0.69, "other_bonds_since_the_reactants": "Al1–N118 formed"}, {"state": "the saddle", "is": "a saddle", "energy_eV": -0.49, "lengths_Å": {"H119–C114": 1.25, "N118–H119": 1.6, "Ga2–C114": 2.25, "N118–Ga2": 3.3}, "angles_deg": {"N118–H119–C114": 160, "Ga2–C114–H119": 69}, "imaginary_wavenumber_per_cm": 691, "bonded_neighbours_Å": {"Ga2": "N22 1.89, N23 1.93, N6 1.93, C114 2.25", "C114": "H117 1.09, H116 1.09, H115 1.10, H119 1.25, Ga2 2.25", "N118": "H121 1.01, H120 1.02, Al1 1.86", "H119": "C114 1.25"}, "bader_charges_e": {"Ga2": 1.66, "C114": -0.4, "N118": -1.46, "H119": 0.32}, "gap_eV": {"r²SCAN+rVV10": 2.43, "HSE06-D3(BJ)": 3.26}, "dipole_e_Å": 0.59, "other_bonds_since_the_reactants": "Al1–N118 formed"}, {"state": "the path's end", "is": "a minimum", "energy_eV": -0.71, "lengths_Å": {"H119–C114": 1.11, "N118–H119": 2.45, "Ga2–C114": 2.65, "N118–Ga2": 3.59}, "bonded_neighbours_Å": {"Ga2": "N22 1.86, N23 1.89, N6 1.91", "C114": "H117 1.09, H116 1.09, H115 1.09, H119 1.11", "N118": "H121 1.01, H120 1.01, Al1 1.81", "H119": "C114 1.11"}, "bader_charges_e": {"Ga2": 1.65, "C114": -0.11, "N118": -1.54, "H119": 0.03}, "gap_eV": {"r²SCAN+rVV10": 2.32, "HSE06-D3(BJ)": 3.16}, "dipole_e_Å": 0.45, "other_bonds_since_the_reactants": "Al1–N118 formed"}, {"state": "the surface after the step", "is": "a minimum", "lengths_Å": {"N118–Ga2": 2.07}, "stiff_vibrations_per_cm": [1569, 3433, 3456, 3530], "bonded_neighbours_Å": {"Ga2": "N22 1.91, N6 1.95, N23 1.97, N118 2.07", "N118": "H121 1.02, H120 1.02, Al1 2.04, Ga2 2.07"}, "bader_charges_e": {"Ga2": 1.67, "N118": -1.41}, "gap_eV": {"r²SCAN+rVV10": 2.48, "HSE06-D3(BJ)": 3.3}, "band_edges_from_the_vacuum_eV": {"r²SCAN+rVV10": {"highest_filled": -5.17, "lowest_empty": -2.7}, "HSE06-D3(BJ)": {"highest_filled": -5.61, "lowest_empty": -2.31}}, "dipole_e_Å": 0.57, "other_bonds_since_the_reactants": "Al1–N118 formed"}, {"state": "the leaving gas", "is": "a molecule of CH₄", "lengths_Å": {"H119–C114": 1.09}, "bonded_neighbours_Å": {"C114": "H119 1.09, H116 1.09, H117 1.09, H115 1.09", "H119": "C114 1.09"}, "bader_charges_e": {"C114": 0.02, "H119": -0.01}, "homo_lumo_gap_eV": {"r²SCAN+rVV10": 9.74, "HSE06-D3(BJ)": 10.18}}]}, "structures": {"about": "Positions in Å of the reacting groups and the atoms that hold them, with the vacuum along +z. The slab is periodic in its plane, so two bonded atoms may be printed a cell apart. The minima and saddles are r²SCAN+rVV10's.", "the path's start": "Al1 1.60 2.63 13.82; Ga2 4.75 2.53 14.01; N6 4.76 4.50 13.85; N22 3.16 1.95 13.02; N23 6.33 1.93 12.99; C114 4.85 2.06 15.93; H115 5.89 2.13 16.26; H116 4.28 2.76 16.56; H117 4.53 1.04 16.11; N118 1.58 1.68 15.56; H119 2.42 1.83 16.11; H120 1.55 0.67 15.27; H121 0.78 1.87 16.15", "the saddle": "Al1 1.61 2.63 13.92; Ga2 4.71 2.55 13.83; N6 4.76 4.48 13.87; N22 3.14 1.94 12.97; N23 6.33 1.93 13.00; C114 4.77 2.01 16.01; H115 5.80 2.12 15.63; H116 4.69 2.75 16.81; H117 4.75 0.99 16.40; N118 1.99 1.95 15.60; H119 3.59 2.05 15.60; H120 1.80 0.96 15.72; H121 1.65 2.44 16.42", "the path's end": "Al1 1.59 2.63 13.99; Ga2 4.72 2.58 13.69; N6 4.76 4.48 13.87; N22 3.13 1.94 12.99; N23 6.35 1.92 12.99; C114 5.26 1.94 16.21; H115 5.93 2.79 16.04; H116 5.11 1.85 17.29; H117 5.68 1.02 15.82; N118 1.79 2.00 15.67; H119 4.23 2.10 15.83; H120 1.68 1.01 15.87; H121 1.49 2.54 16.47"}, "notes_on_the_results": {"doubts": ["The products apart lie below the path's end, so the surface or the molecule has rearranged, and the desorption energy is no plain binding energy."]}, "run_times": ["relaxations with the learned potential PET-MAD and D3(BJ) (117 atoms): 35 s on 8 vCPUs (AMD EPYC).", "search for the step's paths with the learned potential PET-MAD and D3(BJ) (121 atoms): 3,487 s on 16 vCPUs (AMD EPYC).", "r²SCAN+rVV10 relaxation in our DFT code, with the learned potential PET-MAD choosing the steps, 5 runs (116 to 121 atoms): 103 to 267 s each on 16 vCPUs (AMD EPYC, Intel Xeon).", "r²SCAN+rVV10 single point in our DFT code, with a search for lower electronic states, 8 runs (116 to 121 atoms): 141 to 497 s each on 16 vCPUs (AMD EPYC, AMD EPYC 9755, Intel Xeon).", "r²SCAN+rVV10 relaxation of a molecule in our DFT code, with the learned potential PET-MAD choosing the steps, 2 runs (4 to 5 atoms): 12 to 40 s each on 8 vCPUs (AMD EPYC, Intel Xeon).", "r²SCAN+rVV10 single point of a molecule in our DFT code, with a search for lower electronic states, 2 runs (4 to 5 atoms): 13 to 77 s each on 8 vCPUs (AMD EPYC, Intel Xeon).", "r²SCAN+rVV10 search for saddles and their ends in our DFT code, with the learned potential PET-MAD choosing the steps (121 atoms): 977 s on 16 vCPUs (AMD EPYC).", "rev-vdW-DF2 single point of a molecule in our DFT code, with a search for lower electronic states, 2 runs (4 to 5 atoms): 10 to 13 s each on 8 vCPUs (AMD EPYC, AMD EPYC 9755).", "RPBE single point of a molecule in our DFT code, with a search for lower electronic states, 2 runs (4 to 5 atoms): 6 s each on 8 vCPUs (AMD EPYC, AMD EPYC 9755).", "HSE06-D3(BJ) single point of a molecule in our DFT code, with a search for lower electronic states, 2 runs (4 to 5 atoms): 11 to 14 s each on 8 vCPUs (AMD EPYC, AMD EPYC 9755).", "ωB97M-V single point of a molecule in our DFT code, with a search for lower electronic states, 2 runs (4 to 5 atoms): 32 to 42 s each on 8 vCPUs (AMD EPYC, AMD EPYC 9755).", "rev-vdW-DF2 single point in our DFT code, with a search for lower electronic states (117 atoms): 249 s on 16 vCPUs (Intel Xeon).", "RPBE single point in our DFT code, with a search for lower electronic states (117 atoms): 89 s on 16 vCPUs (AMD EPYC).", "HSE06-D3(BJ) single point in our DFT code, with a search for lower electronic states (117 atoms): 30 s on one H100.", "ωB97M-V single point in our DFT code, with a search for lower electronic states (117 atoms): 66 s on one H100.", "rev-vdW-DF2 single points on 4 structures in our DFT code, with a search for lower electronic states (121 atoms): 416 s on 16 vCPUs (Intel Xeon).", "RPBE single points on 4 structures in our DFT code, with a search for lower electronic states (121 atoms): 414 s on 16 vCPUs (AMD EPYC).", "HSE06-D3(BJ) single points on 4 structures in our DFT code, with a search for lower electronic states (121 atoms): 110 s on one H100.", "ωB97M-V single points on 4 structures in our DFT code, with a search for lower electronic states (121 atoms): 272 s on one H100.", "r²SCAN+rVV10 force constants by finite differences in our DFT code, 5 runs (116 to 121 atoms): 674 to 6,064 s each on 16 vCPUs (AMD EPYC, Intel Xeon).", "r²SCAN+rVV10 force constants by finite differences in our DFT code, 2 runs (4 to 5 atoms): 40 to 74 s each on 8 vCPUs (AMD EPYC, AMD EPYC 9755)."]}